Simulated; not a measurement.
{"formula": "ScZr4Te8", "space_group": "R-3m", "property": "Bader charges", "method": {"name": "r²SCAN+rVV10, with Bader's analysis of the density", "program": "our DFT code", "known_error": "In our tests on over 100 crystals, our DFT code's and VASP's mean charges of an element differed by 0.01 e in the median, and by about 0.3 e at most, in perchlorates, where our DFT code's match a calculation with all the electrons."}, "notes": ["Sites are numbered by element in the order of the structure's list, and are given only where an element's atoms differ by 0.05 e or more.", "A Bader charge is not an oxidation state: in a salt it's usually smaller, and in an alloy it also counts how the atoms share the space.", "Our own script averages the atoms' charges, and gives any maximum of the density on a bond between two like atoms of a non-metal or metalloid to those atoms.", "Electrons between the atoms, as in an electride, count as an atom's unless the density has a maximum there.", "The values leave out spin–orbit coupling."], "values": {"mean_charges_e": {"Sc": 1.62, "Zr": 1.68, "Te": -1.04}, "charges_of_unlike_sites_e": {"Zr1": 1.63, "Zr2": 1.69, "Te1": -0.95, "Te2": -1.07}, "mean_basin_volumes_Å3": {"Sc": 11.8, "Zr": 15.5, "Te": 38.3}}, "structure": {"cell": {"a": 7.981, "c": 20.669}, "sites": [["Sc", "3a", 0, 0, 0], ["Zr", "3b", 0, 0, 0.5], ["Zr", "9d", 0.5, 0, 0.5], ["Te", "6c", 0, 0, 0.2518], ["Te", "18h", 0.1631, 0.8369, 0.587]], "relaxed_in": "r²SCAN+rVV10", "starting_structure": "a calculated one from the Alexandria database"}, "ground_state": {"method": "r²SCAN+rVV10", "program": "our DFT code", "energy_above_hull_meV_per_atom": 23, "magnetic_order": "none"}, "run_times": {"this_property": ["Our DFT code, r²SCAN+rVV10 single point with Bader charges (13 atoms, 320 k-points): 19 s on 16 vCPUs (AMD EPYC)."]}}